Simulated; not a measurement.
{"formula": "Sr2RhZn3Ge4", "space_group": "P-4m2", "property": "optical response and colour of a metal", "method": {"name": "r²SCAN", "program": "dft", "known_error": "In our tests on 21 metals, its reflectance near 633 nm missed the measured one by 4 percentage points in the median, but by 19 to 28 in copper, TiN and AuAl₂, and in an earlier test by 38 in VN."}, "notes": ["The spectrum is that of independent particles, without local fields or spin–orbit coupling. The free electrons' damping isn't calculated, but taken as 0.1 eV. The transitions between bands are smeared by 0.1 eV, and their lifetimes, which would smooth peaks and dips, are left out.", "A reflectance is a flat surface's at normal incidence, and the colour is that of its mirror reflection in daylight. They and ε are means over polarisations. The film is free-standing and has that mean ε, and the sunlight is AM1.5G. The sphere is far smaller than the wavelength, and a value for a range is a mean over photon energy. The dip is the lowest clear local minimum from 390 to 750 nm, and its place is only rough.", "The lowest plasmon is taken as the first energy at which ε₁ rises through zero with an ε₂ under 2, or under 5 if that zero is sharp. The strongest peak of energy loss can lie far higher. Over 8 eV ε₁ often grazes zero, so the plasmon can be many eV wide, and another zero could have counted. Its energy hasn't been tested against measurement."], "values": {"unscreened_plasma_energy_of_free_electrons_eV": 5.18, "least_unscreened_plasma_energy_over_polarisations_eV": 3.07, "polarisation_of_plasmon_and_onset": "across c", "lowest_plasmon_eV": 13.94, "interband_onset_eV": null, "reflectance_percent": {"450 nm": 55, "550 nm": 47, "633 nm": 53, "650 nm": 55}, "permittivity_at_633_nm": {"ε1": -3.6, "ε2": 9.6}, "dip_in_reflectance": {"wavelength_nm": 560, "reflectance_percent": 46}, "interband_ε2": {"0.5 eV": 69, "0.75 eV": 40, "1 eV": 35, "1.25 eV": 20, "1.5 eV": 14, "2 eV": 9.2, "3 eV": 9.1, "5 eV": 8.5}, "plasmonic_quality_−ε1/ε2_at_633_nm": 0.38, "colour_CIELAB": {"L*": 75, "a*": 4, "b*": -5, "C*": 6}, "sunlight_absorbed_by_an_opaque_piece_percent": 37, "daylight_through_a_10_nm_film_percent": 35, "width_of_hyperbolic_range_eV": 0.0, "absorption_of_a_small_sphere_in_water_um2_per_um3": {"400 to 700 nm": 20, "700 to 1350 nm": 5.8}, "mean_interband_ε2_from_800_to_2500_nm": 33}, "structure": {"cell": {"a": 4.373, "c": 10.387}, "sites": [["Sr", "2g", 0, 0.5, 0.2471], ["Rh", "1a", 0, 0, 0], ["Zn", "1b", 0.5, 0.5, 0], ["Zn", "2g", 0, 0.5, 0.6343], ["Ge", "1c", 0.5, 0.5, 0.5], ["Ge", "1d", 0, 0, 0.5], ["Ge", "2g", 0, 0.5, 0.8784]], "relaxed_in": "r²SCAN", "starting_structure": "a calculated one from the Alexandria database"}, "ground_state": {"method": "r²SCAN", "program": "dft", "energy_above_hull_meV_per_atom": 82, "magnetic_order": "none"}, "notes_on_the_results": {"notes": ["The free electrons' plasma energy is 5.18 eV (6.0 across c and 3.1 along c). The plasmon is given for light polarised across c, where the crystal conducts best. With the transitions between bands, the lowest plasmon lies at 13.94 eV, where that polarisation's ε₁ rises through zero and ε₂, with the free electrons' part, is 0.53.", "Up to 8 eV, the mean ε₂ of the transitions between bands has a local peak of 15 at 2.5 eV. For light polarised across c, the ε₂ of the transitions between bands is already over 1 at 0.3 eV, the lowest energy that is looked at, so no onset is given. A clear window, in which it stays under 1 just above the plasmon, is looked for only where the plasmon lies under 5 eV.", "At 633 nm, by axis, ε is −7.9 + 10i across c and 5.0 + 8.2i along c. Depending on the polarisation, it reflects 63% across c and 32% along c, a contrast of 30 points by the unrounded values.", "The absorption of a small sphere of it in water has no strong, clear peak between 0.5 and 5 eV, but rises to 60 μm² per μm³ by 5 eV. The sphere's plasmon needs ε₁ near −3.5 and a small ε₂.", "From 1.74 eV to 4.62 eV, ε₁ is negative for one polarisation and positive for another. But to count as hyperbolic it has to be larger in size than ε₂ in both, and no such range is 0.05 eV wide. Within that stretch it comes nearest at 2.00 eV, where ε is −7.0 + 10i across c and 5.9 + 8.3i along c."]}, "run_times": {"this_property": ["r²SCAN single point with independent-particle optics (10 atoms, 294 k-points, 147-point k-mesh for the optics, 139 bands, k·p interpolation between the k-points): 2.0 min on 4 vCPUs (Intel Xeon)."]}}